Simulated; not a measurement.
{"formula": "Cr3O8", "space_group": "C2/m", "property": "electric field gradients and quadrupole couplings", "method": {"name": "r²SCAN+U+rVV10 (U = 1 eV on Cr)", "program": "dft", "known_error": "In our tests on 74 crystals, none a known magnet or with a U, 83 quadrupole couplings lay typically 10% from the measured ones, but small ones can be far off, and in four salts with nearly degenerate d orbitals Fe's Mössbauer splittings were mostly 1.6 to 3 times too large."}, "notes": ["The gradients are for atoms at rest. Vzz is the tensor's principal value of largest size. A coupling is the size of eQVzz/h, for the isotope's tabulated quadrupole moment Q (Stone, IAEA, INDC(NDS)-0833, 2021). A site's number counts its element's sites in the structure's order.", "The gradients are those of the magnetic state, whose order, uneven filling of the orbitals or slight distortion can give a site a gradient or an asymmetry that the structure's symmetry forbids. Where it makes a site's atoms differ, the largest is given. An NQR line leaves out the hyperfine field of that order, which would split it.", "The remaining notes are on the crystal's structure and ground state.", "r²SCAN+U+rVV10 can choose the wrong magnetic order, or give one to a crystal that really has none."], "caution": "Some of these results are doubtful; see the notes after them.", "structure": {"cell": {"a": 8.709, "b": 5.363, "c": 5.848, "beta": 89.1}, "sites": [["Cr", "2a", 0, 0, 0], ["Cr", "4i", 0.3539, 0, 0.259], ["O", "4i", 0.2157, 0, 0.0717], ["O", "4i", 0.2902, 0, 0.5103], ["O", "8j", 0.035, 0.2451, 0.7798]], "relaxed_in": "r²SCAN+U+rVV10 (U = 1 eV on Cr)", "starting_structure": "a calculated one from the Materials Project"}, "values": {"sites": {"Cr1": {"Vzz_1e21_V_per_m2": -5.87, "asymmetry": 0.29, "isotope": "53Cr", "quadrupole_coupling_size_MHz": 21.3, "highest_NQR_line_MHz": 10.8}, "Cr2": {"Vzz_1e21_V_per_m2": -1.41, "asymmetry": 0.34, "isotope": "53Cr", "quadrupole_coupling_size_MHz": 5.11, "highest_NQR_line_MHz": 2.61}, "O1": {"Vzz_1e21_V_per_m2": -4.61, "asymmetry": 0.89, "Vzz_axis": "at 83° to its shortest bond (to Cr)", "isotope": "17O", "quadrupole_coupling_size_MHz": 2.85, "highest_NQR_line_MHz": 0.768}, "O2": {"Vzz_1e21_V_per_m2": 1.03, "asymmetry": 0.09, "Vzz_axis": "along c", "isotope": "17O", "quadrupole_coupling_size_MHz": 0.636, "highest_NQR_line_MHz": 0.19}, "O3": {"Vzz_1e21_V_per_m2": 5.39, "asymmetry": 0.27, "isotope": "17O", "quadrupole_coupling_size_MHz": 3.34, "highest_NQR_line_MHz": 0.987}}}, "ground_state": {"method": "r²SCAN+U+rVV10", "program": "dft", "energy_above_hull_meV_per_atom": 99, "magnetic_order": "antiferromagnetic"}, "notes_on_the_results": {"notes": ["By Löwdin's projections, O1's p orbital along the axis of Vzz holds 1.66 electrons, and the two across it 1.54 each on average; O2's p orbital along the axis of Vzz holds 1.46 electrons, and the two across it 1.50 each on average; O3's p orbital along the axis of Vzz holds 1.50 electrons, and the two across it 1.62 each on average. These counts move charge from anions to cations, so they compare only between sites with like neighbours, and to about 0.03 electron. In our tests an imbalance of under 0.2 electron followed the gradient poorly.", "Where the asymmetry is near 1, Vzz's sign and axis say little.", "The remaining notes are on the crystal's structure and ground state.", "The crystal's relaxation moved far from the starting structure.", "Another structure of this formula, one from Alexandria in space group Pnnm, lies 7 meV per atom below the crystal.", "In its magnetic order, a distortion shifts atoms by up to 0.01 Å, which is averaged out in the structure that is given.", "The electrons with a U may settle in several states, and this is the lowest that a search found in this cell.", "In our tests on oxides of tetravalent or pentavalent Cr, so narrow a gap in r²SCAN with a U was typically a quarter of HSE06's. So it may be several times too narrow, though the only one that we could set against measurement was too wide."]}, "run_times": {"this_property": ["r²SCAN+U+rVV10 single point with electric field gradients (22 atoms, 160 k-points, spin-polarised): 72 s on 16 vCPUs (AMD EPYC).", "r²SCAN+U+rVV10 single point (22 atoms, 160 k-points, spin-polarised): 65 s on 16 vCPUs (AMD EPYC).", "Together these used 37 vCPU-minutes."]}}